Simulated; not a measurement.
{"formula": "Th2NbB6C3", "space_group": "P6/mmm", "property": "electric field gradients and quadrupole couplings", "method": {"name": "r²SCAN", "program": "dft", "known_error": "In our tests on 74 crystals, 83 quadrupole couplings of various elements lay typically 10% from the measured ones, and within 25% four times in five, though small ones can be far off."}, "notes": ["The gradients are for atoms at rest. Vzz is the tensor's principal value of largest size. A coupling is the size of eQVzz/h, for the isotope's tabulated quadrupole moment Q (Stone, IAEA, INDC(NDS)-0833, 2021).", "Spin–orbit coupling is left out, which can move the gradients at and beside Th. In our tests it moved some heavy elements' by next to nothing, and Bi's in Bi₂Se₃ by over half.", "We haven't compared a gradient at Th with measurement, so the known error doesn't cover it."], "caution": "Some of these results are doubtful; see the notes after them.", "structure": {"cell": {"a": 6.602, "c": 3.507}, "sites": [["Th", "2c", "1/3", "2/3", 0], ["Nb", "1a", 0, 0, 0], ["B", "6k", 0.2691, 0, 0.5], ["C", "3g", 0.5, 0, 0.5]], "relaxed_in": "r²SCAN", "starting_structure": "a calculated one, made by putting other elements into a structure from the Materials Project or the Crystallography Open Database and relaxing it with the learned potential PET-OMat"}, "values": {"sites": {"Th": {"Vzz_1e21_V_per_m2": -0.4, "asymmetry": 0.0, "isotope": "229Th", "quadrupole_coupling_size_MHz": 30.4, "highest_NQR_line_MHz": 9.11}, "Nb": {"Vzz_1e21_V_per_m2": 6.11, "asymmetry": 0.0, "isotope": "93Nb", "quadrupole_coupling_size_MHz": 47.2, "highest_NQR_line_MHz": 7.87}, "B": {"Vzz_1e21_V_per_m2": 0.9, "asymmetry": 0.34, "Vzz_axis": "along c", "isotope": "11B", "quadrupole_coupling_size_MHz": 0.881, "highest_NQR_line_MHz": 0.449}, "C": {"Vzz_1e21_V_per_m2": -0.94, "asymmetry": 0.12}}}, "ground_state": {"method": "r²SCAN", "program": "dft", "energy_above_hull_meV_per_atom": 0, "magnetic_order": "none"}, "notes_on_the_results": {"notes": ["By Löwdin's projections, B's p orbital along the axis of Vzz holds 0.82 electrons, and the two across it 0.84 each on average. These counts move charge from anions to cations, so they compare only between sites with like neighbours, and to about 0.03 electron. In our tests an imbalance of under 0.2 electron followed the gradient poorly.", "At Th, Nb and C, a coarser mesh of k-points may change the gradient by up to a quarter, or by 0.04 × 10²¹ V/m² where it is small."]}, "run_times": {"this_property": ["r²SCAN single point with electric field gradients (12 atoms, 1,800 k-points): 5 s on 16 vCPUs (AMD EPYC).", "r²SCAN single point with electric field gradients (12 atoms, 896 k-points): 8 s on 4 vCPUs (AMD EPYC).", "r²SCAN single point (12 atoms, 896 k-points): 10 s on 4 vCPUs (AMD EPYC).", "Together these used 2.5 vCPU-minutes."]}}